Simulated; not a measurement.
{"formula": "SbF3", "space_group": "Ama2", "property": "relaxed structure and ground state", "method": {"name": "PBE", "program": "VASP 6.6.1", "in_general": "The crystal is relaxed with density functional theory in VASP, a plane-wave PAW code, using PBE, a GGA functional, with spin. DFT starts from a learned potential's guess (PET-MAD or PET-OMat) where that lies near the starting structure, and from the starting structure too where the guess goes far. A few collinear magnetic orders are tried wherever a moment survives, and the relaxation keeps the starting symmetry unless such an order lowers it. All this is at 0 K, for perfectly ordered crystals, without zero-point energy, spin–orbit coupling, a Hubbard U or long-range dispersion forces. VASP gives the energies, forces and stresses, and our own optimiser moves the atoms and the cell, with the stress corrected for the finite cutoff."}, "structure": {"cell": {"a": 7.114, "b": 7.874, "c": 5.252}, "sites": [["Sb", "4b", 0.25, 0.2215, 0], ["F", "4b", 0.25, 0.4483, 0.1569], ["F", "8c", 0.06, 0.3035, 0.7482]], "relaxed_in": "PBE", "starting_structure": "a measured one from the Crystallography Open Database", "before_relaxation": {"space_group": "Ama2", "cell": {"a": 7.26, "b": 7.46, "c": 4.95}, "sites": [["Sb", "4b", 0.25, 0.2138, 0], ["F", "4b", 0.25, 0.4474, 0.153], ["F", "8c", 0.0685, 0.294, 0.7398]]}}, "values": {"volume_Å3_per_atom": 18.39, "density_g_per_cm3": 4.04, "formation_energy_eV_per_atom": -2.316, "band_gap_eV": 4.46, "least_direct_gap_eV": 4.72, "magnetic_order": "none"}, "measured": ["Measured at an unlisted temperature: a = 7.260 Å, b = 7.460 Å and c = 4.950 Å (Journal of the Chemical Society A: Inorganic, Physical, Theoretical, page 2751, 1970; COD 1527327). The relaxed volume is 9.7% larger. In the measured cell, the relaxed fractional coordinates put every atom within 0.10 Å of its measured place."], "notes_on_the_results": {"notes": ["Relaxed SbF₃: space group Ama2, 8 atoms in the primitive cell, 18.39 Å³ per atom, 4.04 g/cm³", "Neighbours: Sb has 6 F (3 at 1.97 to 2.00 and 3 at 2.57 to 2.81 Å) [SbF₃ trigonal pyramid]. F1 has 2 Sb at 1.97 and 2.81 Å (165° apart). F2 has 2 Sb at 2.00 and 2.57 Å (153° apart).", "The strongest bonds, judged by their lengths, form separate SbF₃ groups, and the shortest contact between those is Sb–F at 2.57 Å.", "Formation energy: −2.316 eV per atom, from rhombohedral Sb (space group R-3m) and F₂ molecules.", "Magnetism: no moments survive from a start with parallel spins.", "Band gap (PBE): 4.46 eV, indirect, from the zone-boundary point k = (0, 1, 0) to Γ. The least direct gap is 4.72 eV, at the zone-boundary point k = (0, 1, 0). Here k is in the reciprocal axes of the conventional cell."]}, "run_times": {"this_calculation": ["VASP, PBE single point (8 atoms, 48 k-points, spin-polarised, light settings): 52 s on 16 vCPUs (AMD EPYC).", "The learned potential PET-OMat, finite-difference Hessian to precondition DFT's relaxation, 3 runs (8 atoms): 9 to 10 s each on 4 vCPUs (AMD EPYC), summing to 29 s.", "VASP, PBE relaxation, 3 runs (8 atoms): from 55 s (32 k-points, 3 steps) to 3.8 min (48 k-points, 9 steps) on 16 vCPUs (AMD EPYC), summing to 6.2 min.", "VASP, PBE single point with band energies (8 atoms, 60 k-points, bands at 112 k-points): 70 s on 16 vCPUs (AMD EPYC).", "Together these used 2.2 vCPU-hours."]}}